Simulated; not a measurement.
{"formula": "Y2MgRu2", "space_group": "Immm", "property": "orbital make-up of the electronic states", "method": {"name": "r²SCAN, with Löwdin's projections of the states", "program": "our DFT code", "known_error": "In our tests on 61 crystals, our DFT code and VASP agreed within 0.05 eV on a centre and 1 point on a share nine times in ten, but another choice of orbitals often changes a share by 10 to 60% of itself, and typically moves a centre by 0.1 eV, or by 0.3 for an early metal's d and 0.7 for a metal's p."}, "notes": ["Our DFT code projects the states on free atoms' orbitals, made orthogonal by Löwdin's method, and our own script averages over energy, so counts and shares are approximate.", "A shell's centre is the mean energy of the middle 80% of its filled states, over all its element's atoms, and its marks are the means around their 10% and 90% points. Its count includes its share of the bonds, so a formally empty shell has one too.", "Energies are from the Fermi level, and states are counted down to −12 eV, or −17 for Y 4d. A shell may have gaps between its marks, so its centre is a mean and needn't be a level. Weight in a distant band can pull a mark far out, and the centre too.", "Densities of states are of both spins, and are converged to about 5%, except beside narrow peaks and in dips. Those at the Fermi level are averaged over about 0.1 eV, so beside a steep edge they take in its tail.", "The rest of the states lies in shells that aren't named, such as most elements' outer s, or in no orbital, as between the atoms. Most metals' empty p shells aren't projected on, so their neighbours' counts and shares take in part of that weight.", "The d shell of Y is wide enough to take in part of the neighbours' states, so its weight in the filled states and at the Fermi level can be too high."], "caution": "The crystal's structure or ground state is in some doubt; see the notes after the results.", "structure": {"cell": {"a": 4.411, "b": 5.725, "c": 8.354}, "sites": [["Y", "4i", 0, 0, 0.2944], ["Mg", "2b", 0, 0.5, 0.5], ["Ru", "4g", 0, 0.2858, 0]], "relaxed_in": "r²SCAN", "starting_structure": "a calculated one from the Alexandria database"}, "values": {"filled_shells": {"Y 4d": {"electrons_per_atom": 2.0, "centre_eV": -1.96, "lower_mark_eV": -3.5, "upper_mark_eV": -0.5}, "Ru 4d": {"electrons_per_atom": 7.6, "centre_eV": -1.94, "lower_mark_eV": -3.2, "upper_mark_eV": -0.7}}, "states_at_the_fermi_level_per_eV_per_atom": 0.69, "mean_states_per_eV_per_atom_in_ranges_from_the_fermi_level": {"−1.5 to 0 eV": 1.08, "−0.3 to 0 eV": 0.6, "0 to 0.3 eV": 0.82, "0 to 1.5 eV": 0.74}, "shares_at_the_fermi_level_percent": {"Ru 4d": 50, "Y 4d": 31, "the rest": 19}, "states_at_the_fermi_level_per_eV_per_atom_of_its_element": {"Y 4d": 0.53, "Ru 4d": 0.86}}, "ground_state": {"method": "r²SCAN", "program": "our DFT code", "energy_above_hull_meV_per_atom": 20, "magnetic_order": "antiferromagnetic", "kind_of_order_is_decided_in_this_method": false}, "notes_on_the_results": {"notes": ["Within 1.5 eV of the Fermi level the density of states, per eV and atom and averaged over about 0.1 eV, is highest (1.62) at −1.35 eV. Within 1.5 eV of the Fermi level it is lowest (0.49) at +0.40 eV.", "The remaining notes are on the crystal's structure and ground state.", "The magnetic order is undecided, since the lowest states are too close to rank with confidence. DFT often gives a metal weak moments that the real one lacks, so this one's may not be real.", "The ground state leaves out spin–orbit coupling, which is strong on Ru, and can change or remove the moments, and with them the order and any gap."]}, "run_times": {"this_property": ["Our DFT code, r²SCAN single point with density of states (10 atoms, 8×8×8 k-mesh, 14×14×14 k-mesh for the density of states, spin-polarised): 2.8 min on 16 vCPUs (AMD EPYC)."]}}